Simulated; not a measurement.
{"formula": "Bi25FeO39", "space_group": "R3", "property": "a calculation that gave no result", "of": {"calculation": "a search for hops corrected by DFT", "settings": {"ion": "Fe", "by": "interstitial", "directions": 3}}, "method": {"name": "a search for hops corrected by DFT, for the crystal as relaxed in r²SCAN+U (U = 2.5 eV on Fe)", "program": "UPET 0.3.1, and the DFT code"}, "notes": ["The remaining notes are on the crystal's structure and ground state.", "In our tests on oxides, the gap in r²SCAN with a U missed measured ones by 0.5 eV on average, and was about as often too wide as too narrow.", "With spin–orbit coupling a gap in r²SCAN+U is usually too narrow, so it needn't be nearer the real one than the gap without.", "r²SCAN+U can choose the wrong magnetic order, or give one to a crystal that really has none."], "caution": "The crystal's structure or ground state is in some doubt; see the notes after the results.", "structure": {"cell": {"a": 14.561, "c": 17.54}, "sites": [["Bi", "3a", 0, 0, 0], ["Bi", "9b", 0.0084, 0.8551, 0.1896], ["Bi", "9b", 0.0155, 0.8599, 0.6834], ["Bi", "9b", 0.038, 0.7694, 0.4642], ["Bi", "9b", 0.0394, 0.768, 0.9648], ["Bi", "9b", 0.1174, 0.3996, 0.7286], ["Bi", "9b", 0.1194, 0.3915, 0.2329], ["Bi", "9b", 0.1655, 0.4795, 0.5186], ["Bi", "9b", 0.1743, 0.0192, 0.3621], ["Fe", "3a", 0, 0, 0.5227], ["O", "3a", 0, 0, 0.215], ["O", "3a", 0, 0, 0.4151], ["O", "3a", 0, 0, 0.7155], ["O", "9b", 0.007, 0.3867, 0.1555], ["O", "9b", 0.0384, 0.6926, 0.7293], ["O", "9b", 0.0409, 0.6936, 0.2299], ["O", "9b", 0.0482, 0.2172, 0.7246], ["O", "9b", 0.0494, 0.3319, 0.9863], ["O", "9b", 0.0491, 0.2131, 0.2226], ["O", "9b", 0.0657, 0.1417, 0.06], ["O", "9b", 0.0576, 0.1389, 0.5645], ["O", "9b", 0.174, 0.7078, 0.9776], ["O", "9b", 0.1744, 0.7141, 0.4743], ["O", "9b", 0.2049, 0.4099, 0.1251], ["O", "9b", 0.2095, 0.7895, 0.6258]], "relaxed_in": "r²SCAN+U (U = 2.5 eV on Fe)", "starting_structure": "a calculated one from the Materials Project"}, "ground_state": {"method": "r²SCAN+U", "program": "dft", "energy_above_hull_meV_per_atom": 7, "magnetic_order": "ferromagnetic", "kind_of_order_is_decided_in_this_method": false}, "notes_on_the_results": {"notes": ["No barrier is given for interstitial Fe in all three directions, since DFT didn't settle the saddle in 10 steps from the learned potential's structure. The search ran in the learned potential PET-OMat, in a supercell of 65 atoms that repeats every 10.2 Å, with the crystal's lattice held. The interstitial is made by adding Fe³⁺, against a uniform background charge. A real interstitial may take a lower charge than that. As the potential relaxes it in this supercell, without DFT, the interstitial can rest in several forms. Form A is at (0.00, 0.00, 0.81), with 4 O at 2.03 Å and 7 Bi at 2.95 to 3.36 Å. Form B, which is 0.03 eV higher, is at (0.15, 0.29, 0.58), with 4 O at 1.93 to 2.17 Å and 5 Bi at 2.77 to 3.15 Å. Form C, which is 0.05 eV higher, is at (0.00, 0.02, 0.32), with 4 O at 1.91 to 2.14 Å and 5 Bi at 2.73 to 3.18 Å. Form D, which is 0.09 eV higher, is at (0.38, 0.19, 0.43), with 5 O at 2.01 to 2.19 Å and 6 Bi at 2.86 to 3.16 Å. Form E, which is 0.21 eV higher, is at (0.06, 0.61, 0.47), with 4 O at 1.92 to 2.11 Å. Form F, which is 0.36 eV higher, is at (0.21, 0.29, 0.31), with 4 O at 2.01 to 2.06 Å and 6 Bi at 2.97 to 3.09 Å. Form H, which is 0.43 eV higher, is at (0.30, 0.42, 0.55), with 3 O at 1.90 to 1.94 Å and 3 Bi at 2.80 to 3.07 Å (1 atom of Bi has moved 1.0 Å). Form J, which is 0.48 eV higher, is at (0.35, 0.20, 0.55), with 3 O at 1.89 to 1.96 Å and 3 Bi at 2.79 to 3.03 Å (1 atom of Bi has moved 1.0 Å). Form K, which is 0.52 eV higher, is at (0.20, 0.33, 0.71), with 3 O at 1.92 Å and 3 Bi at 2.79 to 3.03 Å. Form L, which is 0.55 eV higher, is a pair of Fe atoms 2.46 Å apart that share one Fe site. Form M, which is 0.58 eV higher, is a pair of Fe atoms 2.48 Å apart that share one Fe site. Form N, which is 0.71 eV higher, is at (0.18, 0.14, 0.53), with 3 O at 1.92 to 2.03 Å, 1 more O at 2.28 Å, 3 Bi at 2.76 to 2.94 Å and 1 Fe at 2.70 Å. Form S, which is 0.79 eV higher, is at (0.02, 0.09, 0.65), with 3 O at 1.88 to 1.97 Å, 1 more O at 2.74 Å, 3 Bi at 2.69 to 3.02 Å and 1 Fe at 2.81 Å (1 atom of Bi has moved 1.0 Å). Form G is 0.43 eV higher, I is 0.48 eV higher, O is 0.71 eV higher, P is 0.75 eV higher, Q is 0.78 eV higher, R is 0.79 eV higher, T is 0.86 eV higher, U is 1.04 eV higher, V is 1.05 eV higher and W is 1.44 eV higher. In r²SCAN+U, form D is the lowest, and form A is 0.20 eV higher, form C is 0.52 eV higher and form B is 0.55 eV higher. Energies are counted from the interstitial's lowest form, and the potential's values, in the same supercell, are in brackets. Those values, all of the potential's other figures below and the lengths of the hops come from structures that the potential relaxed and DFT didn't. The potential's figures are counted from its own lowest form, which it puts 0.09 eV below the one that is lowest in r²SCAN+U. The interstitial's hops calculated in r²SCAN+U are one from form L to form L, in which 2 atoms move together, by 1.68 and 0.78 Å, with its saddle at 1.47 eV (0.81); one from form M to form S, in which 2 atoms move together, by 1.78 and 1.34 Å, at 1.65 eV (0.95); one from form B to form S, of 2.77 Å along ⟨−1 2 1⟩, at 2.53 eV (1.02). DFT's steps broke off before they had settled the saddle at 1.65 eV and the saddle at 2.53 eV, so each of those energies is only the last step's, and is no result. The potential's own energies, on structures that it relaxed and DFT didn't, give 1.02 eV in this supercell. DFT has no energy for the saddle that limits the path, so none of its figures counts as a value. For such a defect a potential can be much farther from DFT than for a simple ion in a salt. In the supercell the potential has 0.64 eV for the saddle that limits its own easiest path, and on the same structures, with no atom moved, a second potential, MACE-MPA-0, has 0.93 eV.", "The remaining notes are on the crystal's structure and ground state.", "The magnetic order is undecided, since the lowest states are too close to rank with confidence. The spins lie 10.2 Å or more apart and hardly couple, so they would be paramagnetic at all but the lowest temperatures.", "The ground state's band edges weren't searched for again with spin–orbit coupling, so its gap with that may be too wide."]}, "run_times": {"this_calculation": ["The learned potential PET-OMat, relaxations and nudged elastic bands for an interstitial's hops, then single points of the smaller cell in MACE-MPA-0 (66 atoms, at least 57 paths, minima and saddles relaxed again with 261 atoms): 4.1 h on 16 vCPUs (AMD EPYC).", "The learned potential PET-OMat, finite-difference Hessian to precondition DFT's steps, 7 runs (66 atoms): 29 to 56 s each on 4 vCPUs, summing to 5.2 min.", "r²SCAN+U single point, 50 runs (66 atoms, 1 k-point, spin-polarised, charged cell): 40 to 90 s each on 4 vCPUs (Intel Xeon), summing to 47 min.", "Together these used 69 vCPU-hours."]}}